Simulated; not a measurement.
{"formula": "Pb2PuO5", "space_group": "C2/m", "property": "relaxed structure and formation energy", "method": {"name": "r²SCAN+U (U = 1 eV on Pu)", "program": "dft", "known_error": "On 18 oxides and halides of Np and Pu in our tests, each left out of the fit of its elements' energies, it missed measured formation enthalpies by 0.04 eV per atom on average, but, partly against estimated enthalpies, it put some halides 0.05 to 0.27 too low."}, "notes": ["A learned potential took the relaxation's first steps, and DFT finished it. No distortion of lower symmetry was looked for, except any that an order of spins or orbitals brings, so the crystal may be unstable against one.", "The values with spin–orbit coupling rest on a further run, with no atom moved and the spins started along c. All the others leave it out. Without spin–orbit coupling, the formation energy of a compound of Pb or Bi is probably too low.", "The hull is built from a list of measured and predicted phases of these elements, in the same method. Most of those were relaxed by a learned potential and then loosely by DFT, which in a few left the potential's cell as it was.", "The energies of the metals with a U, and of O₂, F₂ and Cl₂, each have a shift that is fitted to measured formation enthalpies.", "The density takes Pu's mass number as 244.", "A label such as O1 counts that element's sites, in the structure's order.", "The formation energy is relative to fcc Pb, Pu's fitted energy and O₂'s fitted energy.", "Our list of phases has no other structure of this formula, so none was compared.", "The moments on plutonium are the spins alone, without the orbital moment, which opposes the spin and is usually as large or larger. The real moments on plutonium, and their order, may be quite different, or they may vanish.", "Plutonium has no stable isotope, so this crystal is radioactive.", "Its gap is called direct or indirect in the zone of the magnetic cell, which is twice as large as the crystal's primitive cell and folds its bands.", "The formation energy isn't corrected for spin–orbit coupling.", "In our tests on NpO₂ and PuO₂, the gap in r²SCAN+U was 0.9 to 1.4 eV too narrow (against the measured gaps in McCleskey et al., J. Appl. Phys. 113, 013515, 2013).", "r²SCAN+U can choose the wrong magnetic order, or give one to a crystal that really has none."], "caution": "Some of these results are doubtful; see the notes after them.", "values": {"formation_energy_eV_per_atom": -1.979, "energy_above_hull_meV_per_atom": 122, "band_gap_eV": 1.5, "gap_is_direct": false, "least_direct_gap_eV": 1.53, "density_g_per_cm3": 9.02, "volume_Å3_per_atom": 17.0, "magnetic_order": "antiferromagnetic", "kind_of_order_is_decided_in_this_method": true, "net_moment_μB_per_formula_unit": 0.0, "band_gap_with_spin_orbit_eV": 1.43, "dimensions_of_bonding": 2, "is_polar": false, "nearest_neighbours_Å": {"Pu–O": 1.88, "Pb–O": 2.28}, "neighbours": {"Pb": "6 O (4 at 2.28 to 2.60 and 2 at 2.97 Å) [1 more O at 3.19 Å]", "Pu": "6 O (2 at 1.88, 2 at 2.14 and 2 at 2.22 Å, the nearest two 180° apart) [PuO₆ octahedron, uneven bonds, angles 84 to 96°]", "O1": "2 Pu at 2.14 Å (180° apart)", "O2": "1 Pu at 1.88 Å and 3 Pb (1 at 2.60 and 2 at 2.97 Å)", "O3": "1 Pu at 2.22 Å and 3 Pb (1 at 2.28 and 2 at 2.45 Å)"}, "shortest_distances_of_other_pairs_Å": {"Pb–Pu": 3.54, "Pb–Pb": 3.69}, "lowest_mixture_of_other_formulas": [{"formula": "Pb3O4", "space_group": "P4_2/mbc", "share_of_atoms": 0.438, "formation_energy_eV_per_atom": -1.251, "structure_is_from": "the Materials Project"}, {"formula": "PuO2", "space_group": "Fm-3m", "share_of_atoms": 0.375, "formation_energy_eV_per_atom": -3.613, "structure_is_from": "the Materials Project"}, {"formula": "PbO2", "space_group": "P4_2/mnm", "share_of_atoms": 0.188, "formation_energy_eV_per_atom": -1.063, "structure_is_from": "the Materials Project"}], "energy_above_that_mixture_meV_per_atom": 122}, "structure": {"cell": {"a": 12.027, "b": 4.277, "c": 5.941, "beta": 117.11}, "sites": [["Pb", "4i", 0.3305, 0, 0.2861], ["Pu", "2a", 0, 0, 0], ["O", "2b", 0, 0.5, 0], ["O", "4i", 0.1267, 0, 0.3358], ["O", "4i", 0.158, 0, 0.9033]], "relaxed_in": "r²SCAN+U (U = 1 eV on Pu)", "before_relaxation": {"source": "a calculated one from the Alexandria database", "space_group": "C2/m", "cell": {"a": 12.199, "b": 4.222, "c": 5.967, "beta": 118.56}, "sites": [["Pb", "4i", 0.3267, 0, 0.3177], ["Pu", "2a", 0, 0, 0], ["O", "2b", 0, 0.5, 0], ["O", "4i", 0.1388, 0, 0.3676], ["O", "4i", 0.145, 0, 0.9047]]}}, "notes_on_the_results": {"notes": ["Through its 6 O, Pb shares edges with 6 Pb and 1 Pu, and corners with 4 Pu. Through its 6 O, Pu shares edges with 2 Pb, and corners with 8 Pb and 2 Pu (Pu–O–Pu 180°).", "The strongest bonds, judged by their lengths, form layers, and the shortest contact between those is Pb–O at 2.97 Å.", "The relaxed crystal is itself among the listed phases, one from Alexandria.", "Occupations of the f shells' natural orbitals, out of 1 for each spin, with U = 1 eV on Pu: Pu, majority 0.99 × 2, 0.60, 0.33, 0.31, 0.21, 0.17 and minority 0.44, 0.23, 0.21, 0.15, 0.13, 0.08, 0.00. These 5f orbitals are found without spin–orbit coupling, which would mix them, so the real states are combinations of them.", "The electrons with a U may settle in several states, and this is the lowest that a search found in this cell."]}, "run_times": {"relaxation_and_ground_state": ["The learned potential PET-OMat, first guess at the structure, which DFT may not use (8 atoms): 7 s on 4 vCPUs (AMD EPYC).", "r²SCAN+U single point, 11 runs: from 8 s (8 atoms, 135 k-points, light settings) to 50 s (8 atoms, 160 k-points, spin-polarised, light settings) on 4 vCPUs, summing to 5.2 min.", "r²SCAN+U single point, 7 runs (spin-polarised): from 16 s (16 atoms, 80 k-points, light settings) to 50 s (16 atoms, 96 k-points, light settings) on 16 vCPUs (Intel Xeon), summing to 3.6 min.", "r²SCAN+U search for the lowest filling of the orbitals, 2 runs (spin-polarised, light settings): 14 s (16 atoms, 12 k-points) and 36 s (8 atoms, 30 k-points) on 4 vCPUs.", "r²SCAN+U relaxation, 4 runs (spin-polarised): from 39 s (8 atoms, 384 k-points, 2 steps) to 5.7 min (16 atoms, 192 k-points, 5 steps) on 16 vCPUs, summing to 10 min.", "r²SCAN+U single point with band energies, 3 runs (16 atoms, spin-polarised): from 21 s (3×3×3 k-mesh, bands at 14 k-points) to 2.1 min (192 k-points, bands at 143 k-points) on 16 vCPUs (Intel Xeon), summing to 3.8 min.", "r²SCAN+U+SOC single point with band energies (16 atoms, 3×3×3 k-mesh, bands at 14 k-points): 2.3 min on 16 vCPUs (Intel Xeon).", "Together these used 5.7 vCPU-hours."]}}